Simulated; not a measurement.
{"material": "amorphous SiO₂/largely crystalline HfO₂ with an oxide layer of 75% P and 25% Al", "family": "dipole layers between amorphous silica and largely crystalline hafnia", "design": {"dopant": "P", "codopant": "Al", "share": 25}, "added_cations_1e14_per_cm2": {"Al": 1.81, "P": 5.44}, "method": "Learned potentials made this structure. NEP89 quenched the two films, and PET-MAD relaxed them, and then, with every mass set to 25 u, melted the middle of the stack at 5000 K, held it at 3200 K for 4.5 ps, cooled it to 1400 K in 9 ps and then to 100 K, and relaxed it. r²SCAN at 500 eV (PAW, Γ point, dipole correction) then relaxed it for up to 12 steps, towards 0.12 eV/Å. Atoms tagged 0 stayed where the potentials put them, and those tagged 2 moved as one body. The undoped stacks' and crystalline oxides' values were calculated beforehand in the DFT code, with the same PAW files. A threshold shift is the vacuum step of a blank, which is the same stack with a layer of HfO₂, less this stack's. In trials with P alone, no chain of bonds joined the silica to the hafnia in 3 of 16 cells. The shift of such a cell is that of two separate faces with the oxide between them, and not of a bonded gate stack.", "check_against_measurements": "This method missed its check: for six elements, differences between mean shifts were 0.32 V off, where 0.25 was allowed and predicting no change gives 0.44. That supports a large change's direction, and not its size. The other quantities are unchecked. Measured with Al alone, in other stacks: +40 mV for each 10¹⁴/cm² (Suarez-Segovia et al., IEEE Electron Device Letters), and +0.12 V for 0.56 nm of its oxide (Zheng et al., IEEE Transactions on Electron Devices, 2022). No measured shift was compared for P.", "limits": "There is no silicon channel, gate metal or fixed charge, and the layer was put at the interface by hand. The potentials have no explicit long-range electrostatics. PET-MAD's energies favour large dipoles more than r²SCAN's do, so it probably exaggerates differences between layers. The slab's free faces can set its gap. The melt's height is fixed by an assumed volume for each oxide, which the added thickness mostly repeats.", "note": "This is one small glass. Its step scatters from glass to glass by 0.6 to 1.2 V, depending on the layer, so only the mean of many is a prediction. A state's shares are as the DFT code divides it among the atoms, and another division would give other shares.", "zero_of_the_shifts": "The blank only adds HfO₂ to HfO₂, which should shift nothing, yet its vacuum step lies 0.26 ± 0.05 V from that of the stack with no layer, for an unknown cause. So the zero of these shifts is unsure by about that much, and those from the blank were mostly more negative than the measured ones.", "threshold_shift_of_all_cells_V": {"mean": -0.291, "standard_error": 0.093, "cells": 126, "mean_from_the_stack_with_no_layer": -0.027}, "r2SCAN": {"vacuum_step_hafnia_less_silica_eV": -0.467, "slab_gap_eV": 3.647, "highest_filled_state_shares": {"Si": 0.0, "O": 0.95, "Hf": 0.0, "P": 0.04, "Al": 0.01}, "lowest_empty_state_shares": {"Si": 0.0, "O": 0.4, "Hf": 0.6, "P": 0.0, "Al": 0.0}, "threshold_shift_V": -1.508, "largest_force_left_eV_per_angstrom": 0.074, "dopants": {"Al": {"effective_coordination_number": 3.95, "oxygen_bond_angstrom": 1.762, "share_of_its_oxygens_on_Si": 0.12, "share_of_its_oxygens_on_Hf": 0.5}, "P": {"effective_coordination_number": 3.89, "oxygen_bond_angstrom": 1.538, "share_of_its_oxygens_on_Si": 0.17, "share_of_its_oxygens_on_Hf": 0.52}}, "Si_O_Si_bridges": 45, "oxygens_on_one_Si": 6, "O_O_bonds": 0}, "structure_from_the_learned_potentials": {"cell_angstrom": [10.5, 10.5, 30.0], "elements": "Si Si O O O Si O Si Si O O Si O O Si O O O O O O Si O O Si Si Si Si O O O Si O O O O Si O Si O O O O O Si O O O Si O O Si O Si O O Si O O O Si O Si O O O O O Si O Si O O O O Hf O Hf O Hf O O Hf O Hf Hf O O Hf O O O Hf O Hf O Hf O O O Hf O Hf O Hf Hf O Hf O O O O O O O O O O O O Hf O O O O Hf Hf O O Hf O O O Hf Hf Hf O Hf O O Hf O O O O O O O O P O O O Al P P O Al O O O P O P O O O O P O", "tags": "01101100010001111011011010111101100111011111110010010011101000001100010021211111222212222112121221111122111221211121212122121212122221222111221111111111111111111111111111", "positions_angstrom": [[5.265, 9.789, 6.283], [7.574, 5.75, 9.312], [9.62, 7.586, 12.493], [4.364, 3.748, 6.688], [8.674, 5.323, 10.434], [1.897, 5.855, 12.261], [2.082, 4.79, 7.338], [4.171, 7.804, 8.296], [0.012, 1.104, 7.01], [1.596, 0.589, 12.515], [4.382, 6.175, 8.016], [0.307, 8.926, 6.018], [2.952, 1.602, 7.493], [7.709, 0.438, 14.954], [9.141, 8.648, 11.332], [8.012, 3.381, 13.09], [5.478, 4.497, 16.172], [5.263, 8.869, 7.66], [9.798, 1.495, 13.25], [9.915, 10.01, 11.625], [6.665, 4.502, 8.809], [3.806, 8.201, 11.459], [1.79, 2.935, 9.237], [0.81, 10.486, 6.122], [0.121, 0.14, 12.952], [8.231, 9.89, 6.255], [8.54, 7.067, 13.6], [6.624, 7.356, 11.621], [2.656, 6.613, 18.826], [2.879, 4.585, 12.391], [0.596, 0.721, 8.508], [6.663, 2.755, 12.455], [1.159, 5.956, 13.756], [3.448, 6.298, 5.647], [4.139, 8.991, 5.357], [7.519, 8.725, 11.521], [2.92, 0.609, 11.62], [6.78, 2.758, 10.833], [2.056, 1.378, 8.826], [2.583, 7.277, 11.995], [9.441, 8.174, 9.828], [0.015, 9.718, 14.25], [6.565, 6.715, 10.14], [5.377, 3.642, 12.885], [10.152, 4.678, 10.418], [3.641, 2.019, 11.935], [1.498, 8.148, 5.227], [10.365, 4.466, 8.815], [9.564, 3.007, 12.888], [6.758, 9.815, 5.597], [2.825, 8.132, 7.438], [5.835, 3.438, 9.695], [8.307, 6.558, 8.108], [2.994, 7.885, 5.83], [3.925, 8.081, 9.853], [2.714, 0.546, 10.011], [4.052, 3.589, 11.936], [8.932, 0.849, 6.647], [7.342, 6.409, 12.736], [9.318, 9.075, 5.329], [3.603, 5.219, 6.908], [0.397, 2.699, 6.9], [4.455, 2.186, 7.294], [5.073, 0.924, 6.458], [4.55, 4.076, 10.461], [0.805, 5.605, 11.089], [5.297, 2.321, 8.694], [10.45, 8.149, 7.437], [1.056, 3.74, 8.008], [5.144, 7.625, 12.131], [9.045, 8.014, 8.266], [8.076, 9.159, 7.688], [2.124, 5.683, 24.713], [6.436, 8.856, 16.845], [9.12, 5.683, 24.71], [9.238, 8.597, 19.008], [9.575, 3.571, 17.239], [3.826, 5.754, 20.533], [9.47, 8.357, 17.106], [7.389, 0.217, 20.611], [9.113, 2.873, 24.769], [2.119, 0.432, 24.719], [0.371, 1.724, 24.347], [0.375, 0.471, 22.763], [8.745, 1.848, 18.12], [9.126, 9.562, 23.25], [9.125, 0.434, 24.721], [0.37, 3.197, 22.961], [3.872, 6.973, 24.345], [4.557, 2.078, 20.171], [5.351, 6.992, 20.274], [5.622, 8.123, 24.772], [7.3, 6.204, 20.573], [5.617, 0.432, 24.706], [9.191, 9.74, 15.733], [7.38, 0.465, 22.763], [2.123, 4.31, 23.242], [9.165, 4.574, 21.17], [2.067, 4.457, 20.847], [2.118, 1.819, 20.955], [6.049, 3.421, 19.479], [5.62, 9.884, 21.093], [9.117, 4.308, 23.243], [7.358, 5.719, 22.763], [0.203, 5.625, 20.65], [3.798, 0.226, 20.556], [7.452, 2.083, 20.137], [5.615, 4.312, 23.246], [2.124, 2.875, 24.77], [9.32, 7.066, 20.415], [2.122, 8.125, 24.771], [9.65, 0.808, 16.755], [2.078, 9.807, 21.206], [7.258, 4.972, 19.133], [7.376, 8.443, 22.96], [10.21, 1.787, 19.475], [5.617, 5.68, 24.724], [9.238, 9.887, 21.06], [3.86, 0.463, 22.758], [4.168, 4.357, 19.103], [5.623, 9.554, 23.242], [5.614, 2.873, 24.77], [2.03, 7.176, 20.996], [3.873, 8.439, 22.952], [7.312, 8.023, 19.369], [3.867, 1.723, 24.339], [2.767, 2.928, 19.39], [3.869, 3.187, 22.944], [5.662, 4.599, 21.176], [7.371, 6.972, 24.347], [0.375, 8.443, 22.95], [0.376, 5.72, 22.758], [7.364, 3.193, 22.951], [0.592, 0.583, 20.731], [0.375, 6.976, 24.341], [2.124, 9.561, 23.244], [3.876, 5.716, 22.761], [5.472, 8.264, 18.45], [3.466, 8.789, 19.476], [8.21, 10.401, 18.785], [7.368, 1.726, 24.341], [9.127, 8.123, 24.773], [4.953, 10.471, 18.562], [6.797, 2.566, 17.655], [3.701, 9.736, 11.932], [9.308, 5.965, 14.561], [10.088, 3.378, 11.405], [0.107, 5.426, 18.568], [0.905, 8.595, 19.186], [6.33, 0.598, 14.355], [5.587, 6.752, 15.05], [5.645, 9.745, 14.257], [2.662, 0.815, 18.729], [6.242, 8.343, 15.225], [4.749, 5.886, 16.061], [0.151, 5.22, 14.631], [0.613, 5.158, 16.084], [5.526, 2.796, 16.456], [5.562, 1.68, 15.105], [3.34, 5.733, 15.665], [7.964, 8.201, 14.583], [2.208, 7.865, 19.588], [3.489, 10.234, 16.481], [0.324, 4.366, 17.51], [6.496, 1.183, 12.895], [1.561, 3.55, 17.804], [4.129, 2.107, 17.373], [10.438, 3.815, 14.053], [3.81, 0.575, 17.632], [5.001, 6.625, 17.436]]}, "structure_after_r2SCAN": {"cell_angstrom": [10.5, 10.5, 30.0], "elements": "Si Si O O O Si O Si Si O O Si O O Si O O O O O O Si O O Si Si Si Si O O O Si O O O O Si O Si O O O O O Si O O O Si O O Si O Si O O Si O O O Si O Si O O O O O Si O Si O O O O Hf O Hf O Hf O O Hf O Hf Hf O O Hf O O O Hf O Hf O Hf O O O Hf O Hf O Hf Hf O Hf O O O O O O O O O O O O Hf O O O O Hf Hf O O Hf O O O Hf Hf Hf O Hf O O Hf O O O O O O O O P O O O Al P P O Al O O O P O P O O O O P O", "tags": "01101100010001111011011010111101100111011111110010010011101000001100010021211111222212222112121221111122111221211121212122121212122221222111221111111111111111111111111111", "positions_angstrom": [[5.265, 9.789, 6.283], [7.56, 5.759, 9.313], [9.595, 7.629, 12.434], [4.364, 3.748, 6.688], [8.67, 5.358, 10.428], [1.883, 5.976, 12.201], [2.082, 4.79, 7.338], [4.171, 7.804, 8.296], [0.012, 1.104, 7.01], [1.562, 0.462, 12.503], [4.382, 6.175, 8.016], [0.307, 8.926, 6.018], [2.952, 1.602, 7.493], [7.764, 0.592, 14.818], [9.088, 8.717, 11.314], [8.018, 3.455, 13.085], [5.63, 4.816, 16.199], [5.263, 8.869, 7.66], [9.893, 1.61, 13.271], [9.778, 10.112, 11.654], [6.665, 4.502, 8.809], [3.816, 8.284, 11.446], [1.792, 2.936, 9.226], [0.81, 10.486, 6.122], [0.053, 0.169, 12.986], [8.231, 9.89, 6.255], [8.531, 7.145, 13.567], [6.598, 7.366, 11.616], [2.806, 6.904, 18.838], [2.882, 4.718, 12.343], [0.596, 0.721, 8.508], [6.66, 2.87, 12.43], [1.17, 6.09, 13.697], [3.448, 6.298, 5.647], [4.139, 8.991, 5.357], [7.463, 8.744, 11.476], [2.892, 0.646, 11.648], [6.791, 2.838, 10.816], [2.056, 1.378, 8.826], [2.54, 7.41, 11.936], [9.428, 8.234, 9.817], [-0.128, 9.755, 14.274], [6.534, 6.704, 10.139], [5.356, 3.751, 12.825], [10.152, 4.731, 10.409], [3.513, 2.109, 11.987], [1.498, 8.148, 5.227], [10.365, 4.466, 8.815], [9.584, 3.098, 12.91], [6.758, 9.815, 5.597], [2.825, 8.132, 7.438], [5.815, 3.456, 9.684], [8.307, 6.558, 8.108], [2.994, 7.885, 5.83], [3.937, 8.132, 9.838], [2.713, 0.586, 10.031], [4.007, 3.654, 11.914], [8.932, 0.849, 6.647], [7.334, 6.434, 12.735], [9.318, 9.075, 5.329], [3.603, 5.219, 6.908], [0.397, 2.699, 6.9], [4.455, 2.186, 7.294], [5.073, 0.924, 6.458], [4.5, 4.07, 10.414], [0.8, 5.696, 11.031], [5.297, 2.321, 8.694], [10.45, 8.149, 7.437], [1.056, 3.74, 8.008], [5.116, 7.635, 12.122], [9.045, 8.014, 8.266], [8.076, 9.159, 7.688], [2.529, 5.971, 24.668], [6.872, 9.112, 16.738], [9.525, 5.971, 24.664], [9.564, 8.874, 19.052], [9.825, 3.745, 17.237], [4.191, 6.062, 20.513], [9.766, 8.545, 17.172], [7.783, 0.604, 20.619], [9.518, 3.162, 24.724], [2.524, 0.72, 24.674], [0.776, 2.013, 24.302], [0.78, 0.759, 22.718], [8.971, 2.032, 18.032], [9.531, 9.85, 23.204], [9.53, 0.722, 24.676], [0.775, 3.485, 22.916], [4.277, 7.261, 24.3], [4.896, 2.382, 20.105], [5.709, 7.3, 20.238], [6.026, 8.411, 24.727], [7.68, 6.447, 20.523], [6.022, 0.72, 24.66], [9.074, 9.787, 15.816], [7.784, 0.754, 22.718], [2.528, 4.598, 23.197], [9.582, 4.841, 21.114], [2.452, 4.762, 20.803], [2.417, 2.123, 20.864], [6.382, 3.745, 19.387], [6.035, 10.189, 21.0], [9.522, 4.596, 23.198], [7.763, 6.007, 22.718], [0.595, 5.914, 20.601], [4.2, 0.53, 20.511], [7.806, 2.43, 20.033], [6.02, 4.601, 23.201], [2.529, 3.163, 24.725], [9.696, 7.346, 20.433], [2.527, 8.413, 24.726], [9.657, 0.956, 16.601], [2.528, 10.094, 21.179], [7.621, 5.256, 19.053], [7.781, 8.731, 22.915], [10.485, 1.81, 19.317], [6.022, 5.969, 24.679], [9.6, 10.171, 21.019], [4.265, 0.752, 22.713], [4.501, 4.68, 19.052], [6.028, 9.842, 23.197], [6.019, 3.161, 24.725], [2.466, 7.515, 21.043], [4.278, 8.727, 22.907], [7.692, 8.152, 19.255], [4.272, 2.011, 24.294], [3.105, 3.222, 19.323], [4.274, 3.475, 22.9], [6.048, 4.899, 21.115], [7.776, 7.26, 24.302], [0.78, 8.731, 22.905], [0.781, 6.008, 22.713], [7.769, 3.481, 22.906], [0.987, 0.778, 20.635], [0.78, 7.265, 24.296], [2.528, 9.849, 23.199], [4.281, 6.004, 22.716], [5.872, 8.584, 18.445], [3.839, 9.045, 19.415], [8.367, 10.593, 18.777], [7.772, 2.014, 24.296], [9.532, 8.411, 24.728], [5.271, 10.756, 18.443], [7.025, 2.842, 17.562], [3.781, 9.823, 11.906], [9.336, 6.104, 14.569], [10.112, 3.46, 11.425], [0.332, 5.654, 18.525], [1.248, 8.992, 19.295], [6.359, 0.798, 14.334], [5.502, 7.043, 15.039], [5.603, 9.977, 14.316], [2.968, 1.049, 18.722], [6.278, 8.572, 15.192], [4.83, 6.172, 16.157], [0.183, 5.366, 14.608], [0.733, 5.339, 16.026], [5.714, 3.098, 16.418], [5.702, 1.963, 15.076], [3.394, 5.96, 15.954], [7.938, 8.308, 14.488], [2.548, 8.189, 19.62], [3.722, 10.52, 16.432], [0.55, 4.581, 17.492], [6.434, 1.305, 12.841], [1.807, 3.796, 17.776], [4.34, 2.393, 17.354], [10.441, 3.959, 14.051], [4.067, 0.84, 17.588], [5.232, 6.997, 17.459]]}, "run_times": ["melt and quench of 2 cells with the learned potential PET-MAD, 64 runs (170 atoms): 2,314 to 6,516 s each on 4 vCPUs (AMD EPYC, Intel Xeon).", "r²SCAN relaxation, 128 runs (170 atoms): 113 to 1,440 s each on 16 vCPUs (AMD EPYC, Intel Xeon).", "HSE06 single point, 3 runs (170 atoms): 576 to 967 s each on 16 vCPUs (AMD EPYC, Intel Xeon)."]}